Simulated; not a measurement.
{"formula": "HfRu3Ga2", "space_group": "P-3m1", "property": "surface energy and work function", "of": {"face": "(1 0 -1 0)", "termination": "half a plane of HfRu, with RuGa at 1.26 Å beneath it as cut"}, "method": {"name": "r²SCAN on a slab", "program": "dft", "known_error": "In our r²SCAN tests, work functions were 0.2 eV too low on average and up to 0.7 (37 faces of 16 crystals), and five elements' mean surface energies within 21% of measurement; compounds' are untested."}, "notes": ["The surface stress is rough: in our test on one face of a metal, it went from 0.8 to 1.9 N/m with the mesh and the thickness.", "The cut leaves half of one plane on each side, and a face that ends in a whole plane can have very different values.", "The cut breaks 21.7 Ru–Ga (2.62 to 2.70 Å), 17.3 Ru–Ru (3.01 to 3.22 Å), 13.0 Hf–Ga (3.03 Å) and 13.0 Hf–Ru (2.72 Å) bonds per nm², for the two new faces together.", "The slab is bare and stoichiometric. A learned potential (PET-OMat) chose its cut and starting positions, from which r²SCAN relaxed it. A reconstruction may have been missed, and no other thickness was tried.", "The values leave out spin–orbit coupling."], "values": {"surface_energy_J_per_m2": 2.53, "work_function_eV": 4.12, "tensile_surface_stress_averaged_over_directions_N_per_m": 2.8, "outer_atoms_move_out_from_slab_middle_A": {"Hf": -0.14, "Ru": -0.33}}, "structure": {"cell": {"a": 4.377, "c": 5.269}, "sites": [["Hf", "1a", 0, 0, 0], ["Ru", "1b", 0, 0, 0.5], ["Ru", "2d", "1/3", "2/3", 0.1894], ["Ga", "2d", "1/3", "2/3", 0.6825]], "relaxed_in": "r²SCAN", "starting_structure": "a calculated one from the Alexandria database", "slab": {"atoms": 48, "thickness_A": 15.2, "surface_cell": {"a": 5.27, "b": 8.75, "gamma": 90.0}}}, "ground_state": {"method": "r²SCAN", "program": "dft", "energy_above_hull_meV_per_atom": 0, "magnetic_order": "none"}, "notes_on_the_results": {"notes": ["Another cut of this face gives 2.38 J/m²."]}, "run_times": {"this_property": ["The learned potential PET-OMat, first guess at the structure, which DFT may not use (6 atoms): 8 s on 4 vCPUs (Intel Xeon).", "The learned potential PET-OMat, screening and relaxations of candidate slabs, 3 runs (at most 112 atoms): from 26 s (1 face) to 2.9 min (14 faces) on 16 vCPUs (AMD EPYC), summing to 3.8 min.", "r²SCAN relaxation in a fixed cell, 4 runs (cell with vacuum): from 24 s (18 atoms, 81 k-points, 6 steps) to 1.9 min (48 atoms, 35 k-points, 6 steps) on 16 vCPUs, summing to 3.5 min.", "r²SCAN relaxation in a fixed cell (36 atoms, 45 k-points, cell with vacuum, 8 steps): 5 s on one H100 GPU.", "r²SCAN single point, 6 runs: from 38 s (6 atoms, 13×13×13 k-mesh) to 3.2 min (24 atoms, 143 k-points, cell with vacuum) on 4 vCPUs, summing to 12 min.", "r²SCAN single point, 4 runs: from 19 s (18 atoms, 169 k-points, cell with vacuum) to 3.0 min (48 atoms, 77 k-points, cell with vacuum) on 16 vCPUs, summing to 5.1 min.", "Together these used 4.1 vCPU-hours and 5 s of an H100.", "These runs were for 5 cuts of its faces together."]}}